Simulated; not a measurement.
{"series": "Permittivity and gap: perovskite SrTiO₃ with 2 La for Sr and 2 M for Ti in 8 formula units, with its cations in a quasi-random order, stress-free", "what_changes": "M", "about": "These values are gathered from the members' own records, and the series may have further members that aren't given here. A pair of members is compared in the methods that have both. The methods disagree on it if two put it in opposite orders, each by more than any stated margin, and it's otherwise too close to tell if one is within that margin. Signs are counted likewise. A percentage is null where the mean size is within the margin. Agreement between methods doesn't show that they're right.", "quantities": [{"quantity": "1000 over the mean static permittivity"}, {"quantity": "the permittivity between fields of ±1 MV/cm along the most polarisable axis", "methods_and_checks": ["DFT in VASP at 0 K, in small ordered cells, from structures that the learned potential PET-MAD proposed. Each functional has its own relaxations. Of the checks against measurements that bear on such cells, r²SCAN+rVV10 passed none and missed 1, as the members' records say. A doped cell is one arrangement in one shape of cell, either of which can decide the sign of a change."], "agreement": {"margin": 5.3, "all methods": {"on_each_pair's_order": {"agree": 3, "disagree": 0}}}}, {"quantity": "the gap, in eV", "methods_and_checks": ["DFT in VASP at 0 K, in small ordered cells, from structures that the learned potential PET-MAD proposed. Each functional has its own relaxations, but for the hybrids and any G₀W₀, which are on the r²SCAN+rVV10 structures. Of the checks against measurements that bear on such cells, HSE06 passed 1 and missed none, as the members' records say. A doped cell is one arrangement in one shape of cell, either of which can decide the sign of a change."], "agreement": {"margin": 0.02, "all methods": {"on_each_pair's_order": {"agree": 3, "disagree": 0}}}}]}